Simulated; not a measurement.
{"formula": "Au2NiAl", "space_group": "P4/mmm", "property": "electric field gradients and quadrupole couplings", "method": {"name": "r²SCAN", "program": "our DFT code", "known_error": "These runs use's own PAW data, which differ from the ground state's."}, "notes": ["The gradients are for atoms at rest. Vzz is the tensor's principal value of largest size. A coupling is the size of eQVzz/h, for the isotope's tabulated quadrupole moment Q (Stone, IAEA, INDC(NDS)-0833, 2021).", "Spin–orbit coupling is left out, which can move the gradients at and beside Au. In our tests it moved some heavy elements' by next to nothing, and Bi's in Bi₂Se₃ by over half."], "caution": "Some of these results are doubtful; see the notes after them.", "structure": {"cell": {"a": 4.034, "c": 3.62}, "sites": [["Au", "2e", 0, 0.5, 0.5], ["Ni", "1a", 0, 0, 0], ["Al", "1c", 0.5, 0.5, 0]], "relaxed_in": "r²SCAN", "starting_structure": "a calculated one from the Alexandria database"}, "values": {"sites": {"Au": {"Vzz_1e21_V_per_m2": -13.7, "asymmetry": 0.2, "Vzz_axis": "at right angles to c", "isotope": "197Au", "quadrupole_coupling_size_MHz": 181, "highest_NQR_line_MHz": 91.0}, "Ni": {"Vzz_1e21_V_per_m2": -1.81, "asymmetry": 0.0, "isotope": "61Ni", "quadrupole_coupling_size_MHz": 7.09, "highest_NQR_line_MHz": 3.55}, "Al": {"Vzz_1e21_V_per_m2": 0.68, "asymmetry": 0.0, "isotope": "27Al", "quadrupole_coupling_size_MHz": 2.42, "highest_NQR_line_MHz": 0.725}}}, "ground_state": {"method": "r²SCAN", "program": "our DFT code", "energy_above_hull_meV_per_atom": 97, "magnetic_order": "none"}, "notes_on_the_results": {"notes": ["By Löwdin's projections in our DFT code, Au's d orbitals hold 9.64 electrons, and dxy + dx²−y² − (dxz + dyz)/2 − dz² is −0.05, with z along the axis of Vzz. These counts move charge from anions to cations, so they compare only between sites with like neighbours, and to about 0.03 electron. A positive imbalance makes Vzz more positive, but uneven p orbitals, which aren't counted, often outweigh it.", "The gradient at Au is less sure than the known error says. Those of linear gold(I) were 11 to 38% too small, and those of square-planar gold(III) up to 1.9 mm/s off, most of all where the measured one is near zero.", "The gradient at Ni is less sure than the known error says. In our repeats of gradients over 0.3 × 10²¹ V/m² that passed our other checks, our DFT code's and VASP's sizes differed by over a quarter at 17 of 48 sites of Ni, against 4% of the sites of most other elements.", "At Ni and Al, a coarser mesh of k-points may change the gradient by up to a quarter, or by 0.04 × 10²¹ V/m² where it is small."]}, "run_times": {"this_property": ["Our DFT code, r²SCAN single point with electric field gradients (4 atoms, 16,464 k-points): 2.6 min on 4 vCPUs (Intel Xeon).", "Our DFT code, r²SCAN single point with electric field gradients on a coarser k-mesh as a check (4 atoms, 6,400 k-points): 29 s on 4 vCPUs (Intel Xeon).", "Our DFT code, r²SCAN single point (4 atoms, 3,328 k-points): 12 s on 4 vCPUs (AMD EPYC).", "Together these used 13 vCPU-minutes."]}}